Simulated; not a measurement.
{"formula": "CuMo2O7", "space_group": "P2/c", "property": "altermagnetism and spin splitting", "method": {"name": "r²SCAN+U (U = 3 eV on Cu and 2.7 eV on Mo)", "program": "dft", "known_error": "Its classing of a given order agreed with a second analysis for all 137 antiferromagnets in our tests, so it is as sure as the calculated order and structure."}, "notes": ["The remaining notes are on the crystal's structure and ground state.", "In our tests on ten oxides and oxychlorides of divalent Cu, the gap in r²SCAN with a U missed measured ones by 0.4 eV on average, and was from 1.0 too narrow to 0.4 too wide.", "r²SCAN+U can choose the wrong magnetic order, or give one to a crystal that really has none."], "caution": "Some of these results are doubtful; see the notes after them.", "values": {"is_altermagnet": false, "largest_spin_moment_within_a_sphere_μB": 0.76, "best_other_order_less_best_altermagnet_meV_per_magnetic_atom": -0.3}, "structure": {"cell": {"a": 10.937, "b": 7.868, "c": 10.646, "beta": 91.17}, "sites": [["Cu", "2e", 0, 0.0467, 0.25], ["Cu", "4g", 0.3642, 0.4389, 0.9292], ["Mo", "4g", 0.0097, 0.2986, 0.5309], ["Mo", "4g", 0.3306, 0.2501, 0.6413], ["Mo", "4g", 0.3421, 0.204, 0.2082], ["O", "2f", 0.5, 0.1205, 0.25], ["O", "4g", 0.0041, 0.2226, 0.1217], ["O", "4g", 0.0344, 0.1298, 0.8739], ["O", "4g", 0.0953, 0.463, 0.9404], ["O", "4g", 0.171, 0.3067, 0.606], ["O", "4g", 0.2192, 0.0876, 0.2585], ["O", "4g", 0.3147, 0.2836, 0.056], ["O", "4g", 0.3461, 0.3868, 0.3045], ["O", "4g", 0.3631, 0.2614, 0.8028], ["O", "4g", 0.3652, 0.0505, 0.5868], ["O", "4g", 0.4194, 0.3988, 0.558]], "relaxed_in": "r²SCAN+U (U = 3 eV on Cu and 2.7 eV on Mo)", "starting_structure": "a calculated one from the Alexandria database"}, "ground_state": {"method": "r²SCAN+U", "program": "dft", "energy_above_hull_meV_per_atom": 58, "magnetic_order": "antiferromagnetic"}, "notes_on_the_results": {"notes": ["In the calculated order, spins are opposed in all of the Cu2–Cu2 pairs at 3.44 Å and in none at 4.88 Å. An element's sites are numbered as they come in the structure. The real crystal's pattern can be another.", "It isn't an altermagnet, since an inversion takes one spin's atoms to the other's, which makes the two spins' bands the same at every k-point. Of the orders that were searched, the best altermagnet lies within 0.5 meV per Cu of it, which is too close to rank. That compares the best order of each sort on the structure and k-points of the search's rougher runs, and so leaves out what each gains by relaxing."]}}